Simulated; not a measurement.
{"formula": "K2Zn3(SeO3)4", "space_group": "C2/c", "property": "electric field gradients and quadrupole couplings", "method": {"name": "r²SCAN", "program": "dft", "known_error": "In our tests on 74 crystals, 83 quadrupole couplings of various elements lay typically 10% from the measured ones, and within 25% four times in five, though small ones can be far off."}, "notes": ["The gradients are for atoms at rest. Vzz is the tensor's principal value of largest size. A coupling is the size of eQVzz/h, for the isotope's tabulated quadrupole moment Q (Stone, IAEA, INDC(NDS)-0833, 2021). A site's number counts its element's sites in the structure's order.", "The remaining notes are on the crystal's structure and ground state.", "The gap in r²SCAN is typically 20 to 30% too narrow, by our tests."], "values": {"sites": {"K": {"Vzz_1e21_V_per_m2": 1.41, "asymmetry": 0.2, "isotope": "39K", "quadrupole_coupling_size_MHz": 2.05, "highest_NQR_line_MHz": 1.03}, "Zn1": {"Vzz_1e21_V_per_m2": -3.19, "asymmetry": 0.02, "Vzz_axis": "at 69° to its shortest bond (to O)", "isotope": "67Zn", "quadrupole_coupling_size_MHz": 9.41, "highest_NQR_line_MHz": 2.82}, "Zn2": {"Vzz_1e21_V_per_m2": 3.93, "asymmetry": 0.63, "Vzz_axis": "at 66° to its shortest bond (to O)", "isotope": "67Zn", "quadrupole_coupling_size_MHz": 11.6, "highest_NQR_line_MHz": 3.26}, "Se1": {"Vzz_1e21_V_per_m2": -34.7, "asymmetry": 0.12}, "Se2": {"Vzz_1e21_V_per_m2": -36.4, "asymmetry": 0.15}, "O1": {"Vzz_1e21_V_per_m2": 13.5, "asymmetry": 0.29, "isotope": "17O", "quadrupole_coupling_size_MHz": 8.36, "highest_NQR_line_MHz": 2.47}, "O2": {"Vzz_1e21_V_per_m2": 13.3, "asymmetry": 0.38, "isotope": "17O", "quadrupole_coupling_size_MHz": 8.22, "highest_NQR_line_MHz": 2.4}, "O3": {"Vzz_1e21_V_per_m2": 13.5, "asymmetry": 0.3, "isotope": "17O", "quadrupole_coupling_size_MHz": 8.38, "highest_NQR_line_MHz": 2.47}, "O4": {"Vzz_1e21_V_per_m2": 13.3, "asymmetry": 0.34, "isotope": "17O", "quadrupole_coupling_size_MHz": 8.25, "highest_NQR_line_MHz": 2.42}, "O5": {"Vzz_1e21_V_per_m2": 13.3, "asymmetry": 0.2, "isotope": "17O", "quadrupole_coupling_size_MHz": 8.26, "highest_NQR_line_MHz": 2.46}, "O6": {"Vzz_1e21_V_per_m2": 13.7, "asymmetry": 0.26, "isotope": "17O", "quadrupole_coupling_size_MHz": 8.49, "highest_NQR_line_MHz": 2.51}}}, "structure": {"cell": {"a": 11.438, "b": 8.662, "c": 13.706, "beta": 93.16}, "sites": [["K", "8f", 0.2115, 0.01, 0.4812], ["Zn", "4e", 0, 0.005, 0.25], ["Zn", "8f", 0.0264, 0.3484, 0.3989], ["Se", "8f", 0.0204, 0.3025, 0.6308], ["Se", "8f", 0.1975, 0.216, 0.2208], ["O", "8f", 0.0645, 0.1452, 0.8549], ["O", "8f", 0.082, 0.4363, 0.9073], ["O", "8f", 0.0872, 0.2669, 0.5246], ["O", "8f", 0.1131, 0.2021, 0.3215], ["O", "8f", 0.1353, 0.3629, 0.1526], ["O", "8f", 0.1386, 0.0569, 0.166]], "relaxed_in": "r²SCAN", "starting_structure": "a calculated one from the Materials Project"}, "ground_state": {"method": "r²SCAN", "program": "dft", "energy_above_hull_meV_per_atom": 0, "magnetic_order": "none"}, "run_times": {"this_property": ["r²SCAN single point with electric field gradients (42 atoms, 64 k-points): 15 s on 16 vCPUs (AMD EPYC)."]}}